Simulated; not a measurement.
{"material": "amorphous SiO₂/largely crystalline HfO₂ with an oxide layer of 75% Lu and 25% Gd", "family": "dipole layers between amorphous silica and largely crystalline hafnia", "design": {"dopant": "Lu", "codopant": "Gd", "share": 25}, "added_cations_1e14_per_cm2": {"Gd": 1.81, "Lu": 5.44}, "method": "Learned potentials made this structure. NEP89 quenched the two films, and PET-MAD relaxed them, and then, with every mass set to 25 u, melted the middle of the stack at 5000 K, held it at 3200 K for 4.5 ps, cooled it to 1400 K in 9 ps and then to 100 K, and relaxed it. r²SCAN in VASP at 420 eV (PAW, Γ point, dipole correction) then relaxed it for up to 12 steps, towards 0.12 eV/Å. Atoms tagged 0 stayed where the potentials put them, and those tagged 2 moved as one body. A threshold shift is the vacuum step of a blank, which is the same stack with a layer of HfO₂, less this stack's. The learned potential is poor for open 4f shells, so it melted Y in place of Gd, and only the DFT relaxation tells the two apart. There Gd is trivalent, with its 4f electrons held in the core, so their levels are left out of the gap. Our DFT code has no PAW file of Eu, Gd or Yb with 4f in the core, so VASP calculated these cells. The undoped ones are our DFT code's.", "check_against_measurements": "This method missed its check: for six elements, differences between mean shifts were 0.32 V off, where 0.25 was allowed and predicting no change gives 0.44. That supports a large change's direction, and not its size. The other quantities are unchecked. Measured with Gd alone, in other stacks: about −0.35 V from a cap of unknown dose, though +0.11 V without the gate's silicon overlayer (Caraveo-Frescas et al., Applied Physics Letters, 2012). No measured shift was compared for Lu.", "limits": "There is no silicon channel, gate metal or fixed charge, and the layer was put at the interface by hand. The potentials have no explicit long-range electrostatics. PET-MAD's energies favour large dipoles more than r²SCAN's do, so it probably exaggerates differences between layers. The slab's free faces can set its gap. The melt's height is fixed by an assumed volume for each oxide, which the added thickness mostly repeats.", "note": "This is one small glass. Its step scatters from glass to glass by 0.6 to 1.2 V, depending on the layer, so only the mean of many is a prediction. A state's shares are of its weight inside VASP's PAW spheres, and another division would give other shares.", "zero_of_the_shifts": "The blank only adds HfO₂ to HfO₂, which should shift nothing, yet its vacuum step lies 0.26 ± 0.05 V from that of the stack with no layer, for an unknown cause. So the zero of these shifts is unsure by about that much, and those from the blank were mostly more negative than the measured ones.", "threshold_shift_of_all_cells_V": {"mean": -0.373, "standard_error": 0.072, "cells": 128, "mean_from_the_stack_with_no_layer": -0.108}, "r2SCAN": {"vacuum_step_hafnia_less_silica_eV": -0.657, "slab_gap_eV": 4.149, "highest_filled_state_shares": {"O": 0.88, "Si": 0.0, "Hf": 0.06, "Lu": 0.06, "Gd": 0.0}, "lowest_empty_state_shares": {"O": 0.41, "Si": 0.2, "Hf": 0.17, "Lu": 0.13, "Gd": 0.09}, "threshold_shift_V": -0.619, "largest_force_left_eV_per_angstrom": 0.198, "dopants": {"Gd": {"effective_coordination_number": 4.99, "oxygen_bond_angstrom": 2.287, "share_of_its_oxygens_on_Si": 0.5, "share_of_its_oxygens_on_Hf": 0.4}, "Lu": {"effective_coordination_number": 5.04, "oxygen_bond_angstrom": 2.165, "share_of_its_oxygens_on_Si": 0.38, "share_of_its_oxygens_on_Hf": 0.55}}, "Si_O_Si_bridges": 42, "oxygens_on_one_Si": 12, "O_O_bonds": 0}, "structure_from_the_learned_potentials": {"cell_angstrom": [10.5, 10.5, 29.0], "elements": "O O O O O O Si O Si Si Si O O O O O Si Si Si O O O O O O Si Si Si O O O Si O O O O Si O O O O Si O O O O Si Si O O Si Si O O Si O O O O O Si Si Si Si O O O Si O O O Si O O Hf O O Hf Hf Hf O O O Hf O O O O Hf O O O Hf O O Hf O O O O Hf O Hf O O Hf O O O O O O Hf Hf Hf O Hf Hf O O O Hf Hf O Hf O O O Hf O Hf O O O O O O O O Hf Hf O O Hf O Lu O Lu O O Lu O O O O Gd O Lu O Lu O Lu O Gd", "tags": "01000110010010111010110110011101111010000110111101110000110000011010101022221112112112212212212122211122122221112211111112221112121121212122221111111111111111111111", "positions_angstrom": [[2.609, 7.785, 8.276], [0.147, 5.058, 16.466], [5.663, 5.964, 8.493], [4.306, 8.141, 6.328], [8.296, 1.01, 6.164], [9.218, 6.699, 12.175], [8.956, 1.212, 12.239], [8.242, 5.737, 7.488], [5.286, 4.387, 8.427], [1.391, 4.026, 16.438], [10.488, 8.053, 6.442], [6.395, 3.799, 7.418], [2.562, 3.206, 11.977], [2.153, 3.563, 5.708], [6.084, 3.728, 9.819], [1.107, 9.862, 9.516], [1.657, 4.481, 11.689], [8.825, 5.439, 6.002], [1.293, 8.294, 9.089], [3.838, 4.085, 7.765], [4.736, 1.21, 10.222], [2.69, 5.813, 12.014], [0.274, 1.742, 5.998], [7.877, 2.367, 11.564], [7.152, 8.464, 15.344], [6.728, 1.001, 6.495], [0.624, 3.317, 6.242], [3.7, 9.487, 13.504], [7.884, 6.838, 9.74], [9.497, 0.358, 10.913], [6.477, 1.127, 8.123], [5.628, 0.279, 9.295], [0.393, 4.643, 12.679], [6.38, 9.684, 10.335], [8.123, 0.25, 13.27], [6.797, 8.0, 7.512], [0.13, 3.533, 9.346], [1.538, 8.068, 5.924], [9.853, 0.628, 8.192], [2.889, 5.972, 6.253], [6.051, 10.086, 6.071], [2.862, 7.374, 11.49], [0.619, 2.062, 9.855], [4.785, 4.361, 5.348], [5.032, 9.632, 12.554], [1.034, 4.587, 10.186], [5.641, 8.676, 11.368], [0.009, 0.568, 9.659], [9.567, 6.902, 5.704], [8.987, 3.749, 9.641], [9.959, 5.808, 13.398], [7.857, 6.572, 11.331], [9.976, 4.324, 5.672], [4.895, 9.647, 8.392], [7.15, 6.618, 8.305], [6.222, 2.207, 5.511], [2.814, 8.188, 12.936], [1.577, 7.61, 10.546], [7.487, 4.775, 5.239], [0.604, 3.731, 7.796], [3.409, 4.463, 6.231], [5.507, 8.925, 7.074], [6.265, 3.812, 5.797], [7.598, 3.627, 10.547], [4.14, 9.109, 14.989], [0.049, 7.833, 8.094], [6.71, 7.57, 11.913], [2.859, 7.511, 6.692], [1.773, 7.18, 18.216], [9.984, 9.557, 6.093], [5.309, 4.895, 18.212], [9.77, 0.587, 6.585], [8.79, 3.681, 21.747], [1.797, 8.932, 21.754], [7.04, 10.346, 22.232], [3.54, 1.286, 23.761], [6.96, 7.573, 19.99], [5.338, 7.678, 15.692], [3.621, 0.741, 18.115], [5.292, 2.433, 23.335], [0.189, 2.352, 19.394], [2.321, 4.135, 15.132], [3.545, 8.977, 23.712], [8.789, 8.747, 19.61], [5.296, 10.066, 18.034], [1.793, 6.21, 21.944], [7.043, 6.537, 23.757], [2.178, 4.38, 17.855], [7.042, 5.096, 22.231], [1.792, 3.682, 21.75], [0.537, 6.681, 14.198], [5.295, 3.679, 21.748], [3.541, 10.345, 22.236], [7.029, 10.135, 20.053], [8.792, 8.93, 21.751], [7.028, 6.137, 18.6], [0.043, 6.537, 23.759], [5.29, 0.959, 21.947], [7.042, 1.287, 23.757], [5.515, 7.373, 17.777], [1.792, 3.505, 19.72], [3.494, 4.82, 20.078], [8.791, 2.434, 23.332], [3.543, 3.728, 23.706], [3.683, 7.579, 19.704], [1.794, 7.681, 23.337], [1.792, 0.96, 21.946], [0.041, 1.288, 23.759], [3.544, 6.535, 23.757], [8.63, 7.298, 18.102], [8.549, 4.729, 18.109], [0.612, 2.572, 16.415], [0.042, 10.347, 22.235], [3.542, 5.096, 22.231], [8.202, 10.135, 15.174], [0.062, 4.798, 20.047], [5.26, 3.443, 19.578], [3.579, 6.181, 18.241], [7.038, 4.805, 20.146], [5.214, 6.273, 14.291], [5.386, 2.138, 17.92], [5.293, 7.682, 23.333], [1.792, 2.433, 23.335], [0.041, 8.978, 23.71], [5.298, 8.785, 19.635], [3.594, 10.08, 20.082], [3.381, 2.271, 19.469], [8.792, 0.957, 21.944], [1.749, 8.734, 19.594], [5.29, 8.931, 21.748], [7.034, 0.86, 18.31], [7.041, 2.305, 19.822], [5.293, 6.208, 21.942], [10.474, 10.125, 20.0], [7.039, 8.979, 23.707], [3.344, 1.399, 16.244], [7.042, 3.73, 23.709], [8.599, 10.002, 17.954], [0.039, 3.729, 23.706], [0.042, 5.097, 22.232], [8.793, 7.682, 23.336], [8.793, 6.209, 21.945], [8.639, 2.144, 17.854], [8.811, 3.364, 19.598], [1.862, 10.171, 18.084], [10.411, 6.182, 18.357], [4.31, 7.801, 10.866], [2.573, 6.143, 14.452], [2.936, 0.408, 13.352], [10.488, 7.672, 19.91], [10.409, 0.72, 17.931], [10.12, 0.152, 15.637], [7.414, 4.969, 11.563], [6.741, 3.857, 15.696], [3.518, 6.64, 16.269], [1.196, 1.351, 14.626], [8.74, 5.04, 14.195], [5.312, 2.238, 15.674], [10.197, 1.788, 13.099], [4.114, 1.868, 12.108], [6.957, 0.884, 16.042], [6.505, 4.673, 13.806], [5.291, 2.867, 13.548], [8.848, 3.724, 16.159]]}, "structure_after_r2SCAN": {"cell_angstrom": [10.5, 10.5, 29.0], "elements": "O O O O O O Si O Si Si Si O O O O O Si Si Si O O O O O O Si Si Si O O O Si O O O O Si O O O O Si O O O O Si Si O O Si Si O O Si O O O O O Si Si Si Si O O O Si O O O Si O O Hf O O Hf Hf Hf O O O Hf O O O O Hf O O O Hf O O Hf O O O O Hf O Hf O O Hf O O O O O O Hf Hf Hf O Hf Hf O O O Hf Hf O Hf O O O Hf O Hf O O O O O O O O Hf Hf O O Hf O Lu O Lu O O Lu O O O O Gd O Lu O Lu O Lu O Gd", "tags": "01000110010010111010110110011101111010000110111101110000110000011010101022221112112112212212212122211122122221112211111112221112121121212122221111111111111111111111", "positions_angstrom": [[2.609, 7.785, 8.276], [-0.147, 5.28, 16.145], [5.663, 5.964, 8.493], [4.306, 8.141, 6.328], [8.296, 1.01, 6.164], [9.242, 6.889, 11.992], [8.87, 1.273, 12.178], [8.242, 5.737, 7.488], [5.286, 4.387, 8.427], [1.126, 4.28, 16.158], [10.488, 8.053, 6.442], [6.395, 3.799, 7.418], [2.407, 3.306, 11.873], [2.153, 3.563, 5.708], [6.012, 3.731, 9.815], [1.128, 9.908, 9.478], [1.538, 4.607, 11.645], [8.825, 5.439, 6.002], [1.282, 8.332, 9.062], [3.838, 4.085, 7.765], [4.685, 1.232, 10.151], [2.635, 5.896, 11.932], [0.274, 1.742, 5.998], [7.778, 2.376, 11.472], [6.849, 8.731, 15.218], [6.728, 1.001, 6.495], [0.624, 3.317, 6.242], [3.588, 9.654, 13.322], [7.906, 6.948, 9.676], [9.475, 0.384, 10.893], [6.477, 1.127, 8.123], [5.618, 0.288, 9.286], [0.302, 4.835, 12.654], [6.374, 9.71, 10.328], [8.043, 0.346, 13.225], [6.797, 8.0, 7.512], [0.08, 3.557, 9.329], [1.538, 8.068, 5.924], [9.853, 0.628, 8.192], [2.889, 5.972, 6.253], [6.051, 10.086, 6.071], [2.824, 7.447, 11.402], [0.596, 2.099, 9.843], [4.785, 4.361, 5.348], [5.012, 9.626, 12.526], [0.911, 4.685, 10.144], [5.614, 8.69, 11.338], [0.004, 0.595, 9.659], [9.567, 6.902, 5.704], [8.931, 3.743, 9.563], [9.861, 6.048, 13.289], [7.862, 6.644, 11.242], [9.976, 4.324, 5.672], [4.895, 9.647, 8.392], [7.15, 6.618, 8.305], [6.222, 2.207, 5.511], [2.716, 8.336, 12.784], [1.512, 7.64, 10.502], [7.487, 4.775, 5.239], [0.604, 3.731, 7.796], [3.409, 4.463, 6.231], [5.507, 8.925, 7.074], [6.265, 3.812, 5.797], [7.559, 3.649, 10.492], [3.863, 9.402, 14.871], [0.049, 7.833, 8.094], [6.647, 7.534, 11.864], [2.859, 7.511, 6.692], [1.439, 7.482, 17.895], [9.984, 9.557, 6.093], [4.973, 5.219, 17.891], [9.77, 0.587, 6.585], [8.429, 4.015, 21.372], [1.436, 9.266, 21.379], [6.68, 10.679, 21.858], [3.18, 1.62, 23.386], [6.636, 7.892, 19.663], [5.042, 7.955, 15.506], [3.304, 1.05, 17.796], [4.931, 2.766, 22.96], [-0.147, 2.68, 19.089], [2.141, 4.391, 14.92], [3.185, 9.311, 23.337], [8.428, 9.049, 19.243], [4.971, 10.393, 17.701], [1.432, 6.544, 21.57], [6.682, 6.87, 23.382], [1.862, 4.718, 17.571], [6.681, 5.429, 21.856], [1.432, 4.016, 21.375], [0.427, 6.964, 14.05], [4.934, 4.013, 21.373], [3.181, 10.678, 21.861], [6.693, 10.458, 19.69], [8.431, 9.264, 21.376], [6.698, 6.444, 18.283], [-0.317, 6.87, 23.384], [4.93, 1.292, 21.572], [6.682, 1.621, 23.382], [5.172, 7.701, 17.558], [1.436, 3.816, 19.384], [3.147, 5.155, 19.742], [8.43, 2.767, 22.957], [3.183, 4.061, 23.331], [3.314, 7.939, 19.405], [1.434, 8.015, 22.962], [1.432, 1.293, 21.571], [-0.319, 1.621, 23.384], [3.183, 6.868, 23.382], [8.28, 7.599, 17.763], [8.22, 5.025, 17.773], [0.408, 2.801, 16.201], [-0.319, 10.68, 21.86], [3.182, 5.429, 21.856], [7.966, 10.358, 15.178], [-0.286, 5.138, 19.679], [4.91, 3.768, 19.236], [3.231, 6.494, 18.004], [6.7, 5.127, 19.798], [4.917, 6.568, 14.079], [5.05, 2.458, 17.601], [4.932, 8.016, 22.958], [1.432, 2.766, 22.96], [-0.319, 9.312, 23.335], [4.961, 9.098, 19.292], [3.266, 10.428, 19.715], [3.031, 2.616, 19.094], [8.431, 1.29, 21.569], [1.406, 9.044, 19.235], [4.93, 9.264, 21.373], [6.685, 1.198, 18.002], [6.685, 2.647, 19.484], [4.932, 6.541, 21.567], [10.09, 10.453, 19.619], [6.679, 9.312, 23.332], [3.102, 1.674, 15.895], [6.682, 4.063, 23.334], [8.212, 10.298, 17.531], [-0.322, 4.063, 23.331], [-0.319, 5.431, 21.857], [8.432, 8.016, 22.961], [8.432, 6.543, 21.57], [8.336, 2.417, 17.596], [8.474, 3.688, 19.272], [1.54, 10.508, 17.753], [10.067, 6.497, 17.983], [4.282, 7.838, 10.792], [2.432, 6.362, 14.259], [2.87, 0.569, 13.039], [10.137, 8.009, 19.517], [10.083, 1.022, 17.665], [9.91, 0.384, 15.495], [7.427, 5.039, 11.435], [6.435, 4.248, 15.432], [3.249, 6.937, 16.046], [1.084, 1.468, 14.489], [8.539, 5.353, 13.978], [5.051, 2.617, 15.41], [10.074, 1.993, 12.97], [4.009, 2.073, 11.928], [6.69, 1.269, 15.747], [6.272, 5.036, 13.567], [5.131, 3.203, 13.292], [8.555, 3.927, 15.862]]}, "run_times": ["melt and quench of 2 cells with the learned potential PET-MAD, 64 runs (164 atoms): 4,223 to 5,994 s each on 4 vCPUs (AMD EPYC).", "r²SCAN relaxation in VASP, 128 runs (164 atoms): 2,207 to 19,687 s each on 16 vCPUs (AMD EPYC, Intel Xeon).", "HSE06 single point in VASP, 4 runs (164 atoms): 1,446 to 2,193 s each on 16 vCPUs (AMD EPYC)."]}